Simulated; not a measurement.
{"formula": "Sr2MnCmO6", "space_group": "P2_1/c", "property": "orbital make-up of the electronic states", "method": {"name": "r²SCAN+U (U = 1.7 eV on Mn), with Löwdin's projections of the states", "program": "our DFT code", "known_error": "In our tests on eleven compounds of Cr to Ni, VASP's U, which acts on other orbitals than our DFT code's, gave the d states 1 to 9 points more of the valence edge, in one made the lowest empty state another band's, and moved the d states' centre up by up to 0.4 eV and the anion's p down by up to 0.6 in the five where those were compared, while another choice of orbitals often changes a share by 10 to 60% of itself."}, "notes": ["Our DFT code projects the states on free atoms' orbitals, made orthogonal by Löwdin's method, and our own script averages over energy, so counts and shares are approximate.", "A shell's centre is the mean energy of the middle 80% of its filled states, over all its element's atoms, and its marks are the means around their 10% and 90% points. Its count includes its share of the bonds, so a formally empty shell has one too.", "What a shell has below the lowest energy that is counted, as in the 2s bands of N, O and F, is left out, so its count can be short.", "Energies are from the Fermi level, and states are counted down to −12 eV. A shell may have gaps between its marks, so its centre is a mean and needn't be a level. Weight in a distant band can pull a mark far out, and the centre too.", "The U lowers the filled states of the shell that it acts on and raises the empty ones, so these figures depend on its size.", "In reality the 5f states of Cm are much changed by spin–orbit coupling and by correlation, which are left out, so their figures are only a rough guide.", "Densities of states are of both spins, and are converged to about 5%, except beside narrow peaks and in dips. Those at the Fermi level are averaged over about 0.1 eV, so beside a steep edge they take in its tail.", "The rest of the states lies in shells that aren't named, such as most elements' outer s, or in no orbital, as between the atoms. Most metals' empty p shells aren't projected on, so their neighbours' counts and shares take in part of that weight.", "The empty d shell of Sr is projected on for the shares, and not for the counts.", "The d shells of Sr and Cm are wide enough to take in part of the neighbours' states, so their weight in the filled states and at the Fermi level can be too high.", "The remaining notes are on the crystal's structure and ground state.", "Nearly all the compounds of Cm from which the hull is built are copies of like elements' compounds, so a missing competing phase is likelier than usual.", "r²SCAN+U can choose the wrong magnetic order, or give one to a crystal that really has none."], "caution": "The crystal's structure or ground state is in some doubt; see the notes after the results.", "structure": {"cell": {"a": 5.767, "b": 5.731, "c": 9.876, "beta": 125.17}, "sites": [["Sr", "4e", 0.2419, 0.0222, 0.7478], ["Mn", "2a", 0, 0, 0], ["Cm", "2d", 0.5, 0, 0.5], ["O", "4e", 0.1726, 0.2399, 0.4659], ["O", "4e", 0.2229, 0.7096, 0.4657], ["O", "4e", 0.2987, 0.0102, 0.2341]], "relaxed_in": "r²SCAN+U (U = 1.7 eV on Mn)", "starting_structure": "a guess, made by putting other elements into another crystal's structure, with its cell estimated from like compounds, by learned potentials and a fit to DFT's volumes"}, "values": {"filled_shells": {"Mn 3d": {"electrons_per_atom": 4.8, "centre_eV": -4.15, "lower_mark_eV": -5.4, "upper_mark_eV": -1.4}, "Cm 6d": {"electrons_per_atom": 1.5, "centre_eV": -3.35, "lower_mark_eV": -5.0, "upper_mark_eV": -2.1}, "Cm 5f": {"electrons_per_atom": 6.9, "centre_eV": -1.85, "lower_mark_eV": -3.3, "upper_mark_eV": -0.5}, "O 2p": {"electrons_per_atom": 5.0, "centre_eV": -2.66, "lower_mark_eV": -4.7, "upper_mark_eV": -1.0}}, "states_at_the_fermi_level_per_eV_per_atom": 0.31, "mean_states_per_eV_per_atom_in_ranges_from_the_fermi_level": {"−1.5 to 0 eV": 0.68, "−0.3 to 0 eV": 0.35, "0 to 0.3 eV": 0.28, "0 to 1.5 eV": 0.067}, "shares_at_the_fermi_level_percent": {"O 2p": 48, "Cm 5f": 43, "Mn 3d": 4, "Cm 6d": 1, "Sr 4d": 1, "the rest": 4}, "states_at_the_fermi_level_per_eV_per_atom_of_its_element": {"Sr 4d": 0.009, "Mn 3d": 0.12, "Cm 6d": 0.019, "Cm 5f": 1.34, "O 2p": 0.25}}, "ground_state": {"method": "r²SCAN+U", "program": "our DFT code", "energy_above_hull_meV_per_atom": 54, "magnetic_order": "ferromagnetic"}, "notes_on_the_results": {"notes": ["Within 1.5 eV of the Fermi level the density of states, per eV and atom and averaged over about 0.1 eV, is highest (1.22) at −1.30 eV. Unaveraged, it is under 0.002, as in a gap or a very light band, from about +0.52 to +1.62 eV.", "The remaining notes are on the crystal's structure and ground state.", "The electrons with a U may settle in several states, and this is the lowest that a search found in this cell.", "The crystal comes out as a metal with its U, which suits insulators: a U favours moments, and an order of charges or orbitals that would open a gap can be missed."]}, "run_times": {"this_property": ["Our DFT code, r²SCAN+U single point with density of states, 2 runs (20 atoms, 180 k-points, 1,152-point k-mesh for the density of states, spin-polarised): 6.0 to 7.6 min each on 16 vCPUs.", "Of these, the runs added for the analysis of the shells (methods run: r²SCAN+U) used 2.0 vCPU-hours.", "Of these, the runs added for the analysis of the Fermi level (methods run: r²SCAN+U) used 96 vCPU-minutes.", "A calculation may also rest on runs that weren't added for it."]}}